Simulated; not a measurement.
{"formula": "CaPtIn6", "space_group": "P4/mmm", "property": "plasma frequency and Fermi velocity", "method": {"name": "r²SCAN", "program": "The DFT code and BoltzTraP2 26.3.1", "known_error": "In our tests on 28 metals, its plasma frequencies missed the measured ones by 13% in the median and were mostly too high, most of all in the magnets Fe and FeSn, at 1.7 and 2.6 times the measured."}, "notes": ["BoltzTraP2 interpolated the bands from 1617 irreducible k-points. The sums over the Fermi surface are at 300 K, without spin–orbit coupling. The plasma frequency is Drude's, unscreened. All electrons are taken to have one mean free path λ, which isn't calculated. Correlations that make electrons heavier are left out."], "values": {"plasma_frequency_eV": 5.05, "rms_fermi_velocity_1e5_m_per_s": 8.82, "resistivity_times_mean_free_path_1e-16_ohm_m2": 18.3, "lowest_plasma_frequency_eV": 4.8, "highest_plasma_frequency_eV": 5.17, "resistivity_times_mean_free_path_along_best_axis_1e-16_ohm_m2": 17.3, "resistivity_times_mean_free_path_along_worst_axis_1e-16_ohm_m2": 20.6}, "structure": {"cell": {"a": 4.572, "c": 9.682}, "sites": [["Ca", "1a", 0, 0, 0], ["Pt", "1b", 0, 0, 0.5], ["In", "2h", 0.5, 0.5, 0.1422], ["In", "4i", 0, 0.5, 0.3363]], "relaxed_in": "r²SCAN", "starting_structure": "a calculated one from the Open Quantum Materials Database"}, "ground_state": {"method": "r²SCAN", "program": "dft", "energy_above_hull_meV_per_atom": 38, "magnetic_order": "none"}, "notes_on_the_results": {"notes": ["The plasma frequency is 5.17 eV in the ab plane and 4.80 along c, with a root mean square of 5.05. On their own k-mesh, these sums have 0.32 states per eV and atom at the Fermi level.", "The resistivity times λ is 17.3 × 10⁻¹⁶ Ω m² in the ab plane and 20.6 along c, with a harmonic mean of 18.3."]}, "run_times": {"this_property": ["r²SCAN single point with band energies, 2 runs (8 atoms, 216 k-points): 24 s (bands at 50 k-points) and 35 s (bands at 108 k-points) on 4 vCPUs (AMD EPYC).", "r²SCAN single point with band energies, 7 runs (8 atoms, 216 k-points): from 9 s (bands at 256 k-points) to 29 s (bands at 1,617 k-points) on 16 vCPUs (AMD EPYC), summing to 2.1 min.", "BoltzTraP2, band interpolation and Boltzmann transport, 5 runs (8 atoms, 4 bands): from 6 s (50 irreducible k-points) to 32 s (1,617 irreducible k-points) on 4 vCPUs (AMD EPYC), summing to 66 s.", "Together these used 43 vCPU-minutes."]}}